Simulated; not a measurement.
{"formula": "ScZnSi", "space_group": "P6_3/mmc", "property": "optical response and colour of a metal", "method": {"name": "r²SCAN", "program": "dft", "known_error": "In our tests on 21 metals, its reflectance near 633 nm missed the measured one by 4 percentage points in the median, but by 19 to 28 in copper, TiN and AuAl₂, and in an earlier test by 38 in VN."}, "notes": ["The spectrum is that of independent particles, without local fields or spin–orbit coupling. The free electrons' damping isn't calculated, but taken as 0.1 eV. The transitions between bands are smeared by 0.1 eV, and their lifetimes, which would smooth peaks and dips, are left out.", "A reflectance is a flat surface's at normal incidence, and the colour is that of its mirror reflection in daylight. They and ε are means over polarisations. The film is free-standing and has that mean ε, and the sunlight is AM1.5G. The sphere is far smaller than the wavelength, and a value for a range is a mean over photon energy.", "The lowest plasmon is taken as the first energy at which ε₁ rises through zero with an ε₂ under 2, or under 5 if that zero is sharp. The strongest peak of energy loss can lie far higher. Over 8 eV ε₁ often grazes zero, so the plasmon can be many eV wide, and another zero could have counted. Its energy hasn't been tested against measurement."], "structure": {"cell": {"a": 4.054, "c": 14.274}, "sites": [["Sc", "2a", 0, 0, 0], ["Sc", "2b", 0, 0, 0.25], ["Zn", "4f", "1/3", "2/3", 0.1454], ["Si", "4f", "1/3", "2/3", 0.615]], "relaxed_in": "r²SCAN", "starting_structure": "a calculated one from the Alexandria database"}, "values": {"unscreened_plasma_energy_of_free_electrons_eV": 3.02, "least_unscreened_plasma_energy_over_polarisations_eV": 2.29, "polarisation_of_plasmon_and_onset": "across c", "lowest_plasmon_eV": 15.29, "interband_onset_eV": null, "reflectance_percent": {"450 nm": 50, "550 nm": 51, "633 nm": 51, "650 nm": 52}, "permittivity_at_633_nm": {"ε1": 5.1, "ε2": 19}, "interband_ε2": {"0.5 eV": 12, "0.75 eV": 35, "1 eV": 37, "1.25 eV": 40, "1.5 eV": 24, "2 eV": 19, "3 eV": 14, "5 eV": 11}, "colour_CIELAB": {"L*": 76, "a*": 0, "b*": 1, "C*": 2}, "sunlight_absorbed_by_an_opaque_piece_percent": 46, "daylight_through_a_10_nm_film_percent": 23, "width_of_hyperbolic_range_eV": 0.07, "absorption_of_a_small_sphere_in_water_um2_per_um3": {"400 to 700 nm": 14, "700 to 1350 nm": 4.4}, "mean_interband_ε2_from_800_to_2500_nm": 32}, "ground_state": {"method": "r²SCAN", "program": "dft", "energy_above_hull_meV_per_atom": 12, "magnetic_order": "none"}, "notes_on_the_results": {"notes": ["The free electrons' plasma energy is 3.02 eV (3.3 across c and 2.3 along c). The plasmon is given for light polarised across c, where the crystal conducts best. That polarisation's ε₁ first rises through zero at 0.48 eV, but with an ε₂ of 16 that is too damped to count as a plasmon. The lowest zero that is sharp, or has little loss, is the plasmon at 15.29 eV.", "Up to 8 eV, the mean ε₂ of the transitions between bands has a local peak of 42 at 1.2 eV. For light polarised across c, the ε₂ of the transitions between bands is already over 1 at 0.3 eV, the lowest energy that is looked at, so no onset is given. A clear window, in which it stays under 1 just above the plasmon, is looked for only where the plasmon lies under 5 eV.", "At 633 nm, by axis, ε is 9.5 + 21i across c and −3.7 + 15i along c. Depending on the polarisation, it reflects 50% across c and 54% along c, a contrast of 5 points by the unrounded values.", "The absorption of a small sphere of it in water has no strong, clear peak between 0.5 and 5 eV, but rises to 48 μm² per μm³ by 5 eV. The sphere's plasmon needs ε₁ near −3.5 and a small ε₂.", "From 0.34 eV to 0.41 eV the crystal is hyperbolic: ε₁ is negative for one polarisation and positive for another, and in both larger in size than ε₂. The loss matters least at 0.37 eV, where ε is −34 + 23i across c and 27 + 19i along c. Its lower end is set by the positive ε₁, and just beyond it ε is 17 + 20i along c. Its upper end is set by the negative ε₁, and just beyond it ε is −17 + 18i across c."]}, "run_times": {"this_property": ["r²SCAN single point with independent-particle optics (12 atoms, 363 k-points, 136 bands, k·p interpolation between the k-points): 3.1 min on 4 vCPUs (Intel Xeon)."]}}